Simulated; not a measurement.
{"material": "amorphous Al₅₁Si₃₉K₁₀ oxide", "family": "silicate glasses and oxynitrides", "design": {"base": "Al", "second": "K", "second_percent": 10, "third": "Si", "third_percent": 39, "fourth": null, "fourth_percent": 0, "nitrogen": 0}, "nominal_atomic_percent": {"Al": 19.65, "K": 3.85, "O": 61.46, "Si": 15.03}, "method": "One cell of this glass, which learned potentials quenched from the melt and DFT then relaxed. One cell's values scatter about the glass's. Springs kept the hot anions from pairing. So fast a quench leaves more disorder than a real glass has, and the composition may really crystallise or unmix. VASP then calculated the cells in r²SCAN+rVV10 at one k-point, without spin. A cell counts as relaxed if no force is over 0.15 eV/Å. A learned potential proposes how the ions follow a strain or a field, and directions in which it slides are pinned. That can leave one cell's modulus a fifth too high. The moduli are Voigt's averages, an upper bound. Neighbours are counted within 1.32 times the cation's usual distance to its three nearest anions, and their means are over the cations. The mean bond length averages each kind of bond's median. The formation energy is from the elements' crystals and molecules, whose runs had their own cutoff and k-meshes, with no correction. The electrons' responses are plain r²SCAN's. The spectrum is of independent electrons on a finer mesh, with the empty bands raised by HSE06's shift. Tauc's line is fitted where α is 30,000 to 200,000 per cm, and no gap is given where it ends well below the cells' lowest transitions. The index is at 633 nm, from ε∞ in a finite field, with that spectrum's dispersion.", "check_against_measurements": {"summary": "Against measurements on dense films and bulk glasses of oxides and oxynitrides, this method's mean error, and its root-mean-square error in a change, were: density 1% low and 5% (45 cases); Young's modulus 18% low and 21% (29 cases); index 1% high and 3% (34 cases); dielectric constant κ 3% low and 37% (76 cases); Tauc gap 13% low and 23% (31 cases, and 1 with no value). Over amorphous materials of all sorts, they were 1% high and 2% for 50 bond lengths, and 1% high and 13% for 53 coordination numbers. No formation energy or thermal conductivity was compared.", "properties": {"density": {"bar": "met", "least_change_taken_as_resolved": "12%"}, "Young's modulus": {"bar": "missed, with an error in a change of 21% (23% among films), against a bar of 11% and 64% for predicting no change", "least_change_taken_as_resolved": "26%"}, "refractive index": {"bar": "missed, with an error in a change of 4.1% among films, against a bar of 3.5% and 19% for predicting no change", "least_change_taken_as_resolved": "7%"}, "dielectric constant κ": {"bar": "missed, with an error in a change of 37% (45% among films), against a bar of 15% and 90% for predicting no change", "least_change_taken_as_resolved": "45%"}, "Tauc gap": {"bar": "missed, with an error in a change of 23%, against a bar of 9% and 39% for predicting no change", "least_change_taken_as_resolved": "26%"}, "mean bond length": {"bar": "missed, with an error in a change of 2.7% among films, against a bar of 2% and 22% for predicting no change", "least_change_taken_as_resolved": "4%"}, "mean coordination number": {"bar": "missed, with an error in a change of 13% (15% among films), against a bar of 10% and 69% for predicting no change", "least_change_taken_as_resolved": "17%"}}}, "atoms_in_the_cell": {"Al": 20, "K": 4, "O": 62, "Si": 15}, "density_g_per_cm3": 2.668, "youngs_modulus_gpa": 86.789, "mean_coordination": 4.564, "mean_bond_length_angstrom": 1.962, "formation_energy_ev_per_atom": -3.061, "static_dielectric_constant": 6.77, "refractive_index": 1.567, "tauc_gap_ev": 5.994, "bulk_modulus_gpa": 55.952, "shear_modulus_gpa": 34.954, "electronic_dielectric_constant": 2.422, "hse06_gap_between_levels_at_gamma_ev": 5.325, "failures": [], "structure_from_the_learned_potential": {"cubic_cell_side_angstrom": 10.992, "positions_angstrom": {"Al": [[1.566, 1.078, 1.544], [8.404, 4.858, 7.609], [3.061, 4.194, 3.901], [0.794, 5.236, 5.7], [4.056, 4.444, 6.59], [0.392, 1.824, 10.258], [9.408, 10.004, 8.101], [6.214, 9.109, 8.471], [4.545, 0.123, 10.104], [7.005, 0.652, 7.883], [4.91, 5.141, 1.506], [6.088, 2.434, 0.294], [3.434, 5.493, 10.28], [6.229, 4.488, 9.706], [2.627, 7.849, 3.986], [10.871, 3.038, 7.533], [6.15, 10.858, 1.987], [5.532, 3.456, 3.555], [6.997, 8.432, 5.471], [6.828, 7.938, 0.552]], "K": [[9.634, 2.649, 2.887], [2.52, 0.347, 7.182], [0.25, 6.291, 9.39], [8.223, 5.731, 3.952]], "O": [[3.384, 7.793, 5.566], [0.73, 2.006, 8.625], [3.346, 1.338, 9.649], [1.483, 9.119, 3.741], [2.78, 7.048, 10.165], [5.492, 4.01, 5.596], [5.199, 2.998, 9.82], [7.65, 9.927, 7.837], [10.893, 4.871, 4.128], [4.543, 4.961, 3.258], [3.221, 1.012, 1.895], [9.355, 9.405, 3.064], [6.856, 5.041, 8.296], [3.879, 2.953, 7.509], [0.643, 0.558, 2.897], [3.904, 8.051, 2.826], [10.896, 8.913, 0.892], [9.524, 0.493, 7.199], [6.105, 9.087, 1.794], [8.485, 7.855, 1.014], [0.516, 4.582, 7.261], [3.763, 9.622, 10.495], [5.503, 10.798, 8.628], [10.253, 8.675, 7.473], [8.497, 7.608, 5.732], [3.515, 8.515, 8.132], [7.478, 3.514, 10.665], [7.338, 9.965, 4.75], [2.796, 4.095, 9.518], [1.891, 6.313, 3.438], [9.933, 10.217, 9.743], [0.462, 10.833, 5.489], [2.755, 0.337, 4.456], [5.732, 8.258, 6.897], [4.186, 6.012, 7.403], [5.154, 5.44, 10.681], [9.236, 0.703, 4.502], [1.326, 2.668, 0.587], [7.089, 2.921, 4.079], [1.916, 3.453, 2.859], [0.87, 0.28, 0.095], [10.315, 7.04, 2.673], [9.785, 2.256, 10.785], [2.608, 4.651, 5.505], [1.343, 9.097, 9.65], [4.049, 2.557, 3.946], [6.216, 7.576, 4.152], [5.696, 0.717, 0.44], [5.195, 0.296, 3.339], [3.102, 4.861, 0.971], [8.154, 4.105, 6.076], [7.682, 1.419, 9.298], [9.267, 3.497, 8.529], [9.343, 6.27, 7.742], [0.154, 6.867, 5.843], [5.697, 3.464, 1.676], [6.78, 1.812, 6.619], [7.758, 0.328, 2.4], [6.398, 8.245, 9.933], [5.922, 6.692, 1.672], [0.507, 5.11, 1.465], [10.711, 2.361, 5.927]], "Si": [[3.677, 2.813, 9.084], [10.203, 0.852, 5.794], [0.398, 5.881, 2.968], [8.385, 10.567, 3.699], [8.611, 2.623, 9.772], [1.735, 4.043, 1.398], [5.458, 7.874, 2.789], [3.79, 1.013, 3.408], [1.283, 10.648, 4.097], [2.894, 8.569, 9.657], [4.153, 7.56, 6.931], [9.831, 7.372, 6.641], [0.221, 9.818, 10.585], [9.735, 8.353, 1.902], [6.92, 3.135, 5.713]]}}, "structure_relaxed_by_dft": {"cubic_cell_side_angstrom": 10.95, "positions_angstrom": {"Al": [[1.57, 1.056, 1.533], [8.391, 4.844, 7.558], [2.968, 4.392, 3.84], [0.783, 5.193, 5.732], [4.028, 4.402, 6.562], [0.39, 1.799, 10.215], [9.361, 9.985, 8.064], [6.189, 9.07, 8.431], [4.524, 0.105, 10.087], [6.947, 0.654, 7.84], [4.894, 5.139, 1.475], [6.053, 2.433, 0.292], [3.404, 5.469, 10.203], [6.199, 4.482, 9.639], [2.63, 7.789, 3.983], [10.834, 3.012, 7.52], [6.13, 10.836, 1.99], [5.467, 3.473, 3.547], [6.976, 8.395, 5.451], [6.818, 7.91, 0.557]], "K": [[9.622, 2.654, 2.895], [2.554, 0.282, 7.155], [0.155, 6.301, 9.492], [8.168, 5.712, 3.88]], "O": [[3.38, 7.72, 5.554], [0.735, 1.952, 8.581], [3.319, 1.31, 9.633], [1.465, 9.034, 3.749], [2.724, 7.017, 10.144], [5.475, 4.027, 5.573], [5.168, 2.993, 9.771], [7.61, 9.895, 7.777], [10.859, 4.84, 4.139], [4.522, 5.003, 3.23], [3.221, 1.019, 1.887], [9.347, 9.377, 3.061], [6.833, 5.016, 8.222], [3.844, 2.908, 7.468], [0.648, 0.525, 2.882], [3.88, 8.027, 2.806], [10.874, 8.844, 0.875], [9.495, 0.525, 7.184], [6.098, 9.064, 1.795], [8.47, 7.781, 1.046], [0.509, 4.57, 7.3], [3.752, 9.562, 10.493], [5.464, 10.748, 8.594], [10.225, 8.677, 7.419], [8.484, 7.579, 5.68], [3.526, 8.472, 8.117], [7.444, 3.517, 10.609], [7.3, 9.927, 4.716], [2.75, 4.058, 9.477], [1.955, 6.196, 3.416], [9.857, 10.165, 9.721], [0.468, 10.781, 5.477], [2.762, 0.302, 4.437], [5.721, 8.198, 6.87], [4.156, 5.955, 7.426], [5.123, 5.438, 10.608], [9.205, 0.713, 4.494], [1.315, 2.639, 0.579], [7.042, 2.933, 4.036], [1.901, 3.458, 2.848], [0.858, 0.267, 0.1], [10.335, 7.025, 2.699], [9.742, 2.237, 10.739], [2.577, 4.655, 5.51], [1.335, 9.089, 9.579], [3.991, 2.595, 3.937], [6.187, 7.539, 4.142], [5.672, 0.716, 0.439], [5.196, 0.337, 3.347], [3.083, 4.847, 0.947], [8.157, 4.092, 6.022], [7.633, 1.408, 9.254], [9.233, 3.479, 8.483], [9.314, 6.269, 7.712], [0.186, 6.84, 5.814], [5.653, 3.466, 1.662], [6.745, 1.817, 6.578], [7.752, 0.334, 2.369], [6.402, 8.216, 9.892], [5.913, 6.671, 1.653], [0.49, 5.083, 1.449], [10.707, 2.371, 5.893]], "Si": [[3.643, 2.779, 9.048], [10.185, 0.863, 5.776], [0.411, 5.826, 2.965], [8.362, 10.538, 3.681], [8.569, 2.609, 9.725], [1.726, 4.013, 1.373], [5.438, 7.846, 2.775], [3.781, 1.053, 3.413], [1.289, 10.577, 4.086], [2.875, 8.532, 9.632], [4.151, 7.499, 6.924], [9.817, 7.36, 6.601], [0.211, 9.776, 10.536], [9.724, 8.314, 1.912], [6.9, 3.14, 5.671]]}}, "run_times": ["melt and quench on the learned potential PET-MAD-S 1.6 (with VASP's single points, to correct its pressure), 6 runs (101 to 104 atoms): 5,932 to 6,750 s each on 4 vCPUs (AMD EPYC).", "r²SCAN+rVV10 relaxation in VASP, 6 runs (101 to 104 atoms): 193 to 477 s each on 16 vCPUs (AMD EPYC, Intel Xeon).", "r²SCAN response to a field in VASP, 4 runs (101 to 104 atoms): 708 to 1,180 s each on 16 vCPUs (AMD EPYC, Intel Xeon).", "r²SCAN+rVV10 force constants in VASP, 4 runs (101 to 104 atoms): 674 to 743 s each on 16 vCPUs (AMD EPYC).", "r²SCAN+rVV10 elastic constants in VASP, 6 runs (101 to 104 atoms): 745 to 1,113 s each on 16 vCPUs (AMD EPYC, Intel Xeon).", "HSE06 levels in VASP, 4 runs (101 to 104 atoms): 134 to 167 s each on 16 vCPUs (AMD EPYC, Intel Xeon).", "r²SCAN optical spectrum in VASP, 4 runs (101 to 104 atoms): 365 to 860 s each on 16 vCPUs (AMD EPYC, Intel Xeon).", "r²SCAN response to a field in VASP (again, by damped steps, as the Born charges had missed their sum rule) (101 atoms): 2,609 s on 16 vCPUs (AMD EPYC)."]}